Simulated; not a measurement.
{"formula": "SrCdIn2Cl6", "space_group": "P4mm", "property": "relaxed structure and formation energy", "method": {"name": "r²SCAN+rVV10", "program": "dft"}, "notes": ["A learned potential took the relaxation's first steps, and DFT finished it. No distortion of lower symmetry was looked for, except any that an order of spins or orbitals brings, so the crystal may be unstable against one.", "The hull is built from a list of measured and predicted phases of these elements, in the same method. Most of those were relaxed by a learned potential and then loosely by DFT, which in a few left the potential's cell as it was.", "A label such as Cl1 counts that element's sites, in the structure's order.", "Our list of phases has no other structure of this formula, so none was compared.", "The gap of a halide in r²SCAN+rVV10 is typically 25 to 35% too narrow, by our tests."], "values": {"formation_energy_eV_per_atom": -1.618, "energy_above_hull_meV_per_atom": 99, "cohesive_energy_eV_per_atom": 3.26, "band_gap_eV": 3.51, "gap_is_direct": false, "least_direct_gap_eV": 3.89, "density_g_per_cm3": 3.41, "volume_Å3_per_atom": 31.28, "magnetic_order": "none", "dimensions_of_bonding": 3, "is_polar": true, "nearest_neighbours_Å": {"Cd–Cl": 2.46, "Sr–Cl": 2.76, "In–Cl": 3.18}, "neighbours": {"Sr": "6 Cl (1 at 2.76, 4 at 2.82 and 1 at 2.91 Å) [SrCl₆ octahedron, angles 77 to 103°]", "Cd": "6 Cl (1 at 2.46, 4 at 2.58 and 1 at 3.22 Å) [CdCl₆ octahedron, uneven bonds, angles 76 to 104°]", "In": "8 Cl (4 at 3.18, 2 at 3.75 and 2 at 3.79 Å)", "Cl1": "2 Sr at 2.76 and 2.91 Å (180° apart) and 4 In at 3.75 Å", "Cl2": "2 Cd at 2.46 and 3.22 Å (180° apart) and 4 In at 3.79 Å", "Cl3": "1 Cd at 2.58 Å, 1 Sr at 2.82 Å and 2 In at 3.18 Å"}, "lowest_mixture_of_other_formulas": [{"formula": "CdInCl3", "space_group": "Pnma", "share_of_atoms": 0.5, "formation_energy_eV_per_atom": -1.271, "structure_is_by_analogy": true}, {"formula": "SrCl2", "space_group": "Pnma", "share_of_atoms": 0.3, "formation_energy_eV_per_atom": -2.932, "structure_is_by_analogy": true}, {"formula": "In7Cl9", "space_group": "Pa-3", "share_of_atoms": 0.178, "formation_energy_eV_per_atom": -1.137, "structure_is_from": "the Materials Project"}, {"formula": "In", "share_of_atoms": 0.022}], "energy_above_that_mixture_meV_per_atom": 99}, "structure": {"cell": {"a": 7.423, "c": 5.677}, "sites": [["Sr", "1a", 0, 0, 0], ["Cd", "1b", 0.5, 0.5, 0.0046], ["In", "2c", 0.5, 0, 0.5767], ["Cl", "1a", 0, 0, 0.4866], ["Cl", "1b", 0.5, 0.5, 0.4382], ["Cl", "4d", 0.262, 0.262, 0.8918]], "relaxed_in": "r²SCAN+rVV10", "before_relaxation": {"source": "a calculated one from the Alexandria database", "space_group": "P4mm", "cell": {"a": 7.546, "c": 5.878}, "sites": [["Sr", "1a", 0, 0, 0], ["Cd", "1b", 0.5, 0.5, 0.0205], ["In", "2c", 0.5, 0, 0.5974], ["Cl", "1a", 0, 0, 0.4817], ["Cl", "1b", 0.5, 0.5, 0.4388], ["Cl", "4d", 0.2623, 0.2623, 0.8996]]}}, "notes_on_the_results": {"notes": ["Through its 6 Cl, Sr shares faces with 4 In, and corners with 2 Sr (Sr–Cl–Sr 180°), 4 Cd and 4 In. Through its 6 Cl, Cd shares faces with 4 In, and corners with 4 Sr, 2 Cd (Cd–Cl–Cd 180°) and 4 In. Through its 8 Cl, In shares faces with 2 Sr, 2 Cd and 4 In, and corners with 2 Sr, 2 Cd and 4 In.", "The formation energy is relative to fcc Sr (ferromagnetic in r²SCAN+rVV10, unlike the real metal; the moments lower that metal by about 8 meV per Sr atom), hcp Cd, fcc In and Cl₂ molecules.", "The SrCl₂ in the mixture lies 9 meV per atom below a measured form, which is in space group Fm-3m (COD 1541509).", "No moments survive from a start with parallel spins.", "The band gap is indirect, from M to Z. The least direct gap lies at Z."], "on_the_method": {"known_error": "On compounds with a large volume per atom in our tests, it missed measured formation enthalpies by 0.06 eV per atom and volumes by 1.7% on average. Its competing phases and elements may have used any of our builds. Put on one zero, their energies agreed within 0.13 meV per atom in nine of ten, but about one magnetic run in fifty ended in another state."}}, "run_times": {"relaxation_and_ground_state": ["The learned potential PET-MAD, first guess at the structure, which DFT may not use (10 atoms): 13 s on 4 vCPUs (AMD EPYC).", "r²SCAN+rVV10 single point (10 atoms, 36 k-points, spin-polarised): 15 s on 4 vCPUs (Intel Xeon).", "r²SCAN+rVV10 relaxation (10 atoms, 36 k-points, 6 steps): 38 s on 4 vCPUs (Intel Xeon).", "r²SCAN+rVV10 relaxation (10 atoms, 175 k-points, 2 steps): 8 s on 16 vCPUs (Intel Xeon).", "r²SCAN+rVV10 single point with band energies, 3 runs (10 atoms, 36 k-points): from 11 s (bands at 6 k-points) to 19 s (bands at 40 k-points) on 4 vCPUs (Intel Xeon), summing to 48 s.", "Together these used 9.7 vCPU-minutes."]}}